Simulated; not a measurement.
{"formula": "KNa4Ag3F12", "space_group": "Im-3", "property": "electric field gradients and quadrupole couplings", "method": {"name": "r²SCAN", "program": "dft", "known_error": "In our tests on 74 crystals, none a known magnet or with a U, 83 quadrupole couplings lay typically 10% from the measured ones, but small ones can be far off, and in four salts with nearly degenerate d orbitals Fe's Mössbauer splittings were mostly 1.6 to 3 times too large."}, "notes": ["The gradients are for atoms at rest. Vzz is the tensor's principal value of largest size. A coupling is the size of eQVzz/h, for the isotope's tabulated quadrupole moment Q (Stone, IAEA, INDC(NDS)-0833, 2021).", "The gradients are those of the magnetic state, whose order, uneven filling of the orbitals or slight distortion can give a site a gradient or an asymmetry that the structure's symmetry forbids. Where it makes a site's atoms differ, the largest is given. An NQR line leaves out the hyperfine field of that order, which would split it.", "The remaining notes are on the crystal's structure and ground state.", "Without a U, r²SCAN can turn an insulating oxide or halide with moments into a metal.", "r²SCAN can give a metal moments that are too large, or that the real one lacks, and can choose the wrong order."], "caution": "Some of these results are doubtful; see the notes after them.", "values": {"sites": {"K": {"Vzz_1e21_V_per_m2": 0.0}, "Na": {"Vzz_1e21_V_per_m2": 0.36, "asymmetry": 0.0, "Vzz_axis": "along ⟨111⟩", "isotope": "23Na", "quadrupole_coupling_size_MHz": 0.906, "highest_NQR_line_MHz": 0.453}, "Ag": {"Vzz_1e21_V_per_m2": -9.4, "asymmetry": 0.33}, "F": {"Vzz_1e21_V_per_m2": 13.8, "asymmetry": 0.05}}}, "structure": {"cell": {"a": 8.236}, "sites": [["K", "2a", 0, 0, 0], ["Na", "8c", 0.25, 0.25, 0.25], ["Ag", "6b", 0, 0.5, 0.5], ["F", "24g", 0, 0.1683, 0.3201]], "relaxed_in": "r²SCAN", "starting_structure": "a calculated one from the Alexandria database"}, "ground_state": {"method": "r²SCAN", "program": "dft", "energy_above_hull_meV_per_atom": 2, "magnetic_order": "ferromagnetic", "kind_of_order_is_decided_in_this_method": false}, "notes_on_the_results": {"notes": ["Among the atoms of Na, Vzz lies along 4 different directions.", "At Ag and F, a coarser mesh of k-points may change the gradient by up to a quarter, or by 0.04 × 10²¹ V/m² where it is small.", "The remaining notes are on the crystal's structure and ground state.", "The magnetic order is undecided, since the lowest states are too close to rank with confidence.", "The ground state's Fermi level lies less than 0.1 eV above a gap of about 1.4 eV, with 2 electrons between them for every 20 atoms, and less than 0.1 eV below a gap of about 0.9 eV, with 1 hole between them for every 20 atoms."]}, "run_times": {"this_property": ["r²SCAN single point with electric field gradients, 2 runs (20 atoms, spin-polarised): 21 s (7×7×7 k-mesh) and 34 s (9×9×9 k-mesh) on 16 vCPUs (Intel Xeon)."]}}